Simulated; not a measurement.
{"material": "amorphous Fe₆₅B₂₄Ni₁₁", "nominal_atomic_percent": {"B": 24.0, "Fe": 65.0, "Ni": 11.0}, "how_its_cells_were_made": "The learned potential PET-OMat-S 1.0 cooled 4 melts of about 100 atoms (starting temperature 2600 to 2900 K) at 72 to 80 K/ps, with its pressure corrected to DFT's, to 45% of their starting temperature, and then to 300 K in a few ps. VASP, in r²SCAN at one k-point, with collinear spin from a ferromagnetic start, then relaxed each glass's atoms and volume at 0 K. So fast a quench leaves more disorder than a real glass has, and the composition may really crystallise or unmix.", "cell": "Number 4 of 4. One cell's values scatter about the glass's.", "atoms_in_the_cell": {"B": 24, "Fe": 65, "Ni": 11}, "structure": {"method": "A learned potential's quench, relaxed in r²SCAN by VASP.", "cubic_cell_side_angstrom": 10.057, "positions_angstrom": {"B": [[3.39, 2.96, 1.55], [7.39, 6.29, 2.67], [5.74, 7.29, 9.9], [3.67, 4.71, 9.07], [8.89, 8.79, 0.52], [8.62, 7.52, 8.14], [0.13, 4.75, 0.04], [1.64, 7.75, 9.5], [9.69, 3.24, 2.87], [9.87, 1.15, 8.02], [1.94, 10.06, 2.58], [0.5, 6.4, 3.68], [5.11, 3.8, 1.37], [3.25, 1.34, 8.93], [1.77, 8.37, 5.85], [5.11, 4.05, 8.21], [6.09, 0.03, 7.78], [7.16, 8.17, 2.78], [7.98, 1.59, 5.2], [7.09, 2.72, 6.22], [1.83, 2.42, 5.04], [8.42, 6.84, 6.57], [4.67, 1.52, 3.81], [3.84, 7.65, 3.37]], "Fe": [[3.85, 0.25, 7.26], [4.28, 6.1, 4.8], [8.03, 6.96, 4.51], [2.71, 5.84, 3.12], [1.93, 6.38, 5.39], [3.36, 3.14, 7.6], [7.21, 8.85, 9.21], [6.16, 0.14, 3.34], [9.63, 7.0, 9.83], [6.94, 4.07, 2.16], [9.91, 8.21, 5.17], [9.21, 5.34, 8.05], [10.02, 1.86, 4.4], [3.77, 6.86, 9.71], [9.24, 7.79, 2.44], [1.19, 6.49, 1.4], [1.44, 2.0, 6.98], [6.28, 2.58, 4.27], [1.71, 8.16, 3.6], [9.61, 9.23, 8.63], [1.49, 9.69, 7.38], [5.36, 4.02, 6.01], [0.84, 9.11, 0.9], [5.3, 0.53, 9.63], [7.79, 1.26, 7.92], [1.34, 4.01, 1.79], [0.51, 7.27, 7.34], [5.11, 8.29, 8.05], [8.09, 1.77, 2.71], [5.93, 0.22, 5.73], [4.39, 3.86, 3.35], [2.0, 3.21, 9.67], [6.94, 6.42, 8.36], [6.87, 2.49, 0.16], [5.26, 8.79, 1.3], [4.43, 2.84, 9.77], [1.73, 5.67, 9.11], [6.05, 7.01, 6.19], [9.73, 5.56, 5.54], [7.2, 3.75, 8.15], [2.98, 4.11, 5.35], [3.76, 8.62, 5.49], [3.12, 0.88, 1.01], [8.08, 9.54, 4.34], [8.99, 0.98, 0.08], [0.75, 1.63, 1.78], [8.31, 3.76, 4.39], [2.81, 7.63, 7.54], [3.82, 9.76, 3.34], [3.85, 1.88, 5.54], [2.67, 1.98, 3.22], [1.28, 4.54, 7.06], [8.01, 4.94, 0.08], [5.19, 6.35, 2.06], [5.29, 1.75, 1.89], [2.96, 8.17, 1.53], [7.42, 7.17, 0.91], [5.66, 5.12, 9.93], [1.25, 0.98, 9.45], [7.49, 9.82, 1.51], [9.22, 3.06, 6.51], [0.95, 4.15, 4.15], [7.65, 8.83, 6.78], [1.81, 0.26, 4.96], [4.08, 5.71, 7.27]], "Ni": [[5.55, 2.05, 7.58], [5.7, 7.97, 4.06], [3.42, 4.89, 1.01], [7.51, 5.04, 6.23], [3.08, 9.26, 9.37], [9.15, 3.23, 1.03], [9.43, 0.42, 6.2], [9.21, 5.29, 2.55], [9.78, 3.04, 8.82], [6.35, 5.3, 4.12], [10.05, 9.9, 3.1]]}}, "density": {"method": "The volume that VASP's r²SCAN gave after the learned potential's quench.", "known_error": "Against 31 measured amorphous metals it was 3% high on average, and its root-mean-square error in a change was 9%.", "g_per_cm3": 7.4}}